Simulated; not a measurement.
{"material": "amorphous Si₀.₈Sr₀.₂O₁.₈ on GaN", "family": "amorphous insulators on GaN and silicon carbide", "design": {"channel": "GaN", "host": "Si", "guest": "Sr", "share": 0.2, "nitrogen": 0}, "what": "one periodic stack of amorphous Si₀.₈Sr₀.₂O₁.₈ and GaN(0001), with two interfaces", "formula": "Ga120Sr8H18N120O81Si32", "method": "Quenched from the melt with the learned potential PET-MAD, and partly relaxed in r²SCAN with the channel's inner planes held. The barriers use this stack's line-up, HSE06 edges for the channel, and dielectric-dependent PBE0 edges for the vibrating glass. The channel is two mirrored halves, whose backs are capped with hydrogen and face each other across a gap.", "check_against_measurements": {"summary": "Barriers for holes were compared with 18 photoemission values from three groups, mostly of simple oxides on GaN. A change of insulator within one group's values was 0.63 eV off, against 1.03 eV for predicting no change, but among the metal oxides alone it was hardly better than predicting no change. Barriers for electrons failed the same check (1.6 eV off, no better than no change), and oxynitrides, the interface's own dipole and the other properties are unchecked.", "properties": {"barrier for holes": {"bar": "missed, with an error in a change of 0.63 eV, where 0.5 was allowed and predicting no change gives 1.03", "least_change_taken_as_resolved": "0.65 eV"}}, "failed": {"barrier for electrons": "an error in a change of 1.63 eV, against a bar of 0.50 and 1.60 for predicting no change"}}, "known_limit": "Against 12 measured cases on GaN and SiC, ten of this method's conduction edges were within about 0.8 eV, as often high as low. MgO's was about 3 eV too low, and that of an oxide of Al and Ti 1.5 eV too high. So a change in the barrier for electrons between insulators was no better than predicting none.", "caveats": ["By our own rule, a cell is partly crystallised if its cations' strongest Bragg peak is over half a perfect crystal's. Glassy ones have 0.15 to 0.4 of it, and some lie between.", "The hybrid's gaps of these glasses can miss those of real films by about 2 eV either way. Silica's is 9.9 eV against a measured 8.9 (Afanas'ev and Stesmans, 2000), and MgO's barriers on GaN are 2.3 eV for holes and 0.1 for electrons, against a measured 1.2 and 2.8 (Supardan and colleagues, 2019)."], "against_photoemission": "This very pair wasn't compared. In the check's SiO₂ on GaN, the barrier for holes is within 0.1 eV of the median of 2 series of measurements (whose values span 1.2 eV). This design may miss by another amount.", "quench_ps": 13.8, "partly_crystallised": false, "strongest_bragg_peak_of_the_cations": 0.176, "barriers_ev": {"electrons": 3.121, "holes": 1.92}, "r2scan_gap_at_one_k_point_ev": 2.029, "largest_force_left_ev_angstrom": 0.071, "structure_from_learned_potential": {"lattice_angstrom": [[9.567, 5.524, 0.0], [-9.567, 5.524, 0.0], [0.0, 0.0, 47.459]], "sites_fractional": [["Ga", 0.9967, 0.4982, 0.591], ["Ga", 0.1628, 0.8294, 0.591], ["Ga", 0.9997, 0.9985, 0.5933], ["Ga", 0.1638, 0.3305, 0.5907], ["Ga", 0.3288, 0.6619, 0.5909], ["Ga", 0.3322, 0.1647, 0.5912], ["Ga", 0.4938, 0.4987, 0.5878], ["Ga", 0.6651, 0.8325, 0.5907], ["Ga", 0.498, 0.9957, 0.5924], ["Ga", 0.6616, 0.329, 0.5898], ["Ga", 0.8263, 0.6618, 0.5916], ["Ga", 0.8337, 0.1705, 0.5938], ["N", 0.1632, 0.6651, 0.5775], ["N", 0.3332, 0.9971, 0.578], ["N", 0.1651, 0.1647, 0.578], ["N", 0.3282, 0.4972, 0.5762], ["N", 0.4954, 0.8294, 0.5779], ["N", 0.4952, 0.3297, 0.5764], ["N", 0.6646, 0.6672, 0.5769], ["N", 0.8351, 0.0033, 0.5795], ["N", 0.6645, 0.163, 0.5785], ["N", 0.8306, 0.497, 0.5778], ["N", 0.9932, 0.8288, 0.5782], ["N", 0.9964, 0.3319, 0.5775], ["Ga", 0.1663, 0.6666, 0.5366], ["Ga", 0.3338, 0.9996, 0.5369], ["Ga", 0.1665, 0.1664, 0.5369], ["Ga", 0.3322, 0.4996, 0.5358], ["Ga", 0.4991, 0.8328, 0.5368], ["Ga", 0.4989, 0.3321, 0.5359], ["Ga", 0.6672, 0.6674, 0.5362], ["Ga", 0.8346, 0.0014, 0.5376], ["Ga", 0.6668, 0.1657, 0.5371], ["Ga", 0.8335, 0.5, 0.5366], ["Ga", 0.9989, 0.8329, 0.5371], ["Ga", 0.9991, 0.3328, 0.5368], ["N", 0.0, 0.5, 0.523], ["N", 0.1667, 0.8333, 0.523], ["N", 0.0, 0.0, 0.523], ["N", 0.1667, 0.3333, 0.523], ["N", 0.3333, 0.6667, 0.523], ["N", 0.3333, 0.1667, 0.523], ["N", 0.5, 0.5, 0.523], ["N", 0.6667, 0.8333, 0.523], ["N", 0.5, 0.0, 0.523], ["N", 0.6667, 0.3333, 0.523], ["N", 0.8333, 0.6667, 0.523], ["N", 0.8333, 0.1667, 0.523], ["Ga", 0.0, 0.5, 0.4817], ["Ga", 0.1667, 0.8333, 0.4817], ["Ga", 0.0, 0.0, 0.4817], ["Ga", 0.1667, 0.3333, 0.4817], ["Ga", 0.3333, 0.6667, 0.4817], ["Ga", 0.3333, 0.1667, 0.4817], ["Ga", 0.5, 0.5, 0.4817], ["Ga", 0.6667, 0.8333, 0.4817], ["Ga", 0.5, 0.0, 0.4817], ["Ga", 0.6667, 0.3333, 0.4817], ["Ga", 0.8333, 0.6667, 0.4817], ["Ga", 0.8333, 0.1667, 0.4817], ["N", 0.1667, 0.6667, 0.4683], ["N", 0.3333, 1.0, 0.4683], ["N", 0.1667, 0.1667, 0.4683], ["N", 0.3333, 0.5, 0.4683], ["N", 0.5, 0.8333, 0.4683], ["N", 0.5, 0.3333, 0.4683], ["N", 0.6667, 0.6667, 0.4683], ["N", 0.8333, 1.0, 0.4683], ["N", 0.6667, 0.1667, 0.4683], ["N", 0.8333, 0.5, 0.4683], ["N", 0.0, 0.8333, 0.4683], ["N", 1.0, 0.3333, 0.4683], ["Ga", 0.1667, 0.6667, 0.427], ["Ga", 0.3333, 1.0, 0.427], ["Ga", 0.1667, 0.1667, 0.427], ["Ga", 0.3333, 0.5, 0.427], ["Ga", 0.5, 0.8333, 0.427], ["Ga", 0.5, 0.3333, 0.427], ["Ga", 0.6667, 0.6667, 0.427], ["Ga", 0.8333, 1.0, 0.427], ["Ga", 0.6667, 0.1667, 0.427], ["Ga", 0.8333, 0.5, 0.427], ["Ga", 0.0, 0.8333, 0.427], ["Ga", 1.0, 0.3333, 0.427], ["N", 0.0, 0.5, 0.4135], ["N", 0.1667, 0.8333, 0.4135], ["N", 0.0, 0.0, 0.4135], ["N", 0.1667, 0.3333, 0.4135], ["N", 0.3333, 0.6667, 0.4135], ["N", 0.3333, 0.1667, 0.4135], ["N", 0.5, 0.5, 0.4135], ["N", 0.6667, 0.8333, 0.4135], ["N", 0.5, 0.0, 0.4135], ["N", 0.6667, 0.3333, 0.4135], ["N", 0.8333, 0.6667, 0.4135], ["N", 0.8333, 0.1667, 0.4135], ["Ga", 0.0, 0.5, 0.3723], ["Ga", 0.1667, 0.8333, 0.3723], ["Ga", 0.0, 0.0, 0.3723], ["Ga", 0.1667, 0.3333, 0.3723], ["Ga", 0.3333, 0.6667, 0.3723], ["Ga", 0.3333, 0.1667, 0.3723], ["Ga", 0.5, 0.5, 0.3723], ["Ga", 0.6667, 0.8333, 0.3723], ["Ga", 0.5, 0.0, 0.3723], ["Ga", 0.6667, 0.3333, 0.3723], ["Ga", 0.8333, 0.6667, 0.3723], ["Ga", 0.8333, 0.1667, 0.3723], ["N", 0.1667, 0.6667, 0.3588], ["N", 0.3333, 1.0, 0.3588], ["N", 0.1667, 0.1667, 0.3588], ["N", 0.3333, 0.5, 0.3588], ["N", 0.5, 0.8333, 0.3588], ["N", 0.5, 0.3333, 0.3588], ["N", 0.6667, 0.6667, 0.3588], ["N", 0.8333, 1.0, 0.3588], ["N", 0.6667, 0.1667, 0.3588], ["N", 0.8333, 0.5, 0.3588], ["N", 0.0, 0.8333, 0.3588], ["N", 1.0, 0.3333, 0.3588], ["H", 0.3333, 1.0, 0.3373], ["H", 0.1667, 0.1667, 0.3373], ["H", 0.3333, 0.5, 0.3373], ["H", 0.5, 0.8333, 0.3373], ["H", 0.6667, 0.6667, 0.3373], ["H", 0.6667, 0.1667, 0.3373], ["H", 0.8333, 0.5, 0.3373], ["H", 0.0, 0.8333, 0.3373], ["H", 1.0, 0.3333, 0.3373], ["Ga", 0.0107, 0.5036, 0.0015], ["Ga", 0.1878, 0.8395, 0.0022], ["Ga", 0.0085, 0.0053, 0.0021], ["Ga", 0.1661, 0.3299, 0.9983], ["Ga", 0.3525, 0.6732, 0.9966], ["Ga", 0.3373, 0.1715, 0.0007], ["Ga", 0.5051, 0.5033, 0.0057], ["Ga", 0.6813, 0.8393, 0.0004], ["Ga", 0.4933, 0.9946, 0.0023], ["Ga", 0.6813, 0.3411, 0.9972], ["Ga", 0.8435, 0.6685, 0.0006], ["Ga", 0.8385, 0.1679, 0.9993], ["N", 0.1843, 0.6708, 0.0129], ["N", 0.3383, 0.01, 0.0165], ["N", 0.1741, 0.1721, 0.0149], ["N", 0.3348, 0.4991, 0.0124], ["N", 0.5118, 0.8367, 0.0136], ["N", 0.5117, 0.3385, 0.0123], ["N", 0.6749, 0.6685, 0.0138], ["N", 0.8396, 0.0036, 0.015], ["N", 0.6664, 0.1661, 0.0108], ["N", 0.8409, 0.5022, 0.0147], ["N", 0.0129, 0.8361, 0.0126], ["N", 0.0036, 0.3347, 0.014], ["Ga", 0.1692, 0.6668, 0.0545], ["Ga", 0.3336, 0.0015, 0.0563], ["Ga", 0.1678, 0.168, 0.055], ["Ga", 0.3311, 0.4995, 0.0544], ["Ga", 0.5011, 0.8329, 0.0546], ["Ga", 0.5019, 0.3326, 0.0547], ["Ga", 0.6689, 0.6682, 0.0554], ["Ga", 0.8337, 0.0008, 0.0552], ["Ga", 0.6673, 0.1672, 0.0537], ["Ga", 0.8338, 0.4997, 0.0549], ["Ga", 0.0018, 0.8339, 0.0546], ["Ga", 0.0004, 0.333, 0.0546], ["N", 0.0, 0.5, 0.0682], ["N", 0.1667, 0.8333, 0.0682], ["N", 0.0, 0.0, 0.0682], ["N", 0.1667, 0.3333, 0.0682], ["N", 0.3333, 0.6667, 0.0682], ["N", 0.3333, 0.1667, 0.0682], ["N", 0.5, 0.5, 0.0682], ["N", 0.6667, 0.8333, 0.0682], ["N", 0.5, 0.0, 0.0682], ["N", 0.6667, 0.3333, 0.0682], ["N", 0.8333, 0.6667, 0.0682], ["N", 0.8333, 0.1667, 0.0682], ["Ga", 0.0, 0.5, 0.1094], ["Ga", 0.1667, 0.8333, 0.1094], ["Ga", 0.0, 0.0, 0.1094], ["Ga", 0.1667, 0.3333, 0.1094], ["Ga", 0.3333, 0.6667, 0.1094], ["Ga", 0.3333, 0.1667, 0.1094], ["Ga", 0.5, 0.5, 0.1094], ["Ga", 0.6667, 0.8333, 0.1094], ["Ga", 0.5, 0.0, 0.1094], ["Ga", 0.6667, 0.3333, 0.1094], ["Ga", 0.8333, 0.6667, 0.1094], ["Ga", 0.8333, 0.1667, 0.1094], ["N", 0.1667, 0.6667, 0.1229], ["N", 0.3333, 1.0, 0.1229], ["N", 0.1667, 0.1667, 0.1229], ["N", 0.3333, 0.5, 0.1229], ["N", 0.5, 0.8333, 0.1229], ["N", 0.5, 0.3333, 0.1229], ["N", 0.6667, 0.6667, 0.1229], ["N", 0.8333, 1.0, 0.1229], ["N", 0.6667, 0.1667, 0.1229], ["N", 0.8333, 0.5, 0.1229], ["N", 0.0, 0.8333, 0.1229], ["N", 1.0, 0.3333, 0.1229], ["Ga", 0.1667, 0.6667, 0.1642], ["Ga", 0.3333, 1.0, 0.1642], ["Ga", 0.1667, 0.1667, 0.1642], ["Ga", 0.3333, 0.5, 0.1642], ["Ga", 0.5, 0.8333, 0.1642], ["Ga", 0.5, 0.3333, 0.1642], ["Ga", 0.6667, 0.6667, 0.1642], ["Ga", 0.8333, 1.0, 0.1642], ["Ga", 0.6667, 0.1667, 0.1642], ["Ga", 0.8333, 0.5, 0.1642], ["Ga", 0.0, 0.8333, 0.1642], ["Ga", 1.0, 0.3333, 0.1642], ["N", 0.0, 0.5, 0.1777], ["N", 0.1667, 0.8333, 0.1777], ["N", 0.0, 0.0, 0.1777], ["N", 0.1667, 0.3333, 0.1777], ["N", 0.3333, 0.6667, 0.1777], ["N", 0.3333, 0.1667, 0.1777], ["N", 0.5, 0.5, 0.1777], ["N", 0.6667, 0.8333, 0.1777], ["N", 0.5, 0.0, 0.1777], ["N", 0.6667, 0.3333, 0.1777], ["N", 0.8333, 0.6667, 0.1777], ["N", 0.8333, 0.1667, 0.1777], ["Ga", 0.0, 0.5, 0.2189], ["Ga", 0.1667, 0.8333, 0.2189], ["Ga", 0.0, 0.0, 0.2189], ["Ga", 0.1667, 0.3333, 0.2189], ["Ga", 0.3333, 0.6667, 0.2189], ["Ga", 0.3333, 0.1667, 0.2189], ["Ga", 0.5, 0.5, 0.2189], ["Ga", 0.6667, 0.8333, 0.2189], ["Ga", 0.5, 0.0, 0.2189], ["Ga", 0.6667, 0.3333, 0.2189], ["Ga", 0.8333, 0.6667, 0.2189], ["Ga", 0.8333, 0.1667, 0.2189], ["N", 0.1667, 0.6667, 0.2324], ["N", 0.3333, 1.0, 0.2324], ["N", 0.1667, 0.1667, 0.2324], ["N", 0.3333, 0.5, 0.2324], ["N", 0.5, 0.8333, 0.2324], ["N", 0.5, 0.3333, 0.2324], ["N", 0.6667, 0.6667, 0.2324], ["N", 0.8333, 1.0, 0.2324], ["N", 0.6667, 0.1667, 0.2324], ["N", 0.8333, 0.5, 0.2324], ["N", 0.0, 0.8333, 0.2324], ["N", 1.0, 0.3333, 0.2324], ["H", 0.3333, 1.0, 0.2539], ["H", 0.1667, 0.1667, 0.2539], ["H", 0.3333, 0.5, 0.2539], ["H", 0.5, 0.8333, 0.2539], ["H", 0.6667, 0.6667, 0.2539], ["H", 0.6667, 0.1667, 0.2539], ["H", 0.8333, 0.5, 0.2539], ["H", 0.0, 0.8333, 0.2539], ["H", 1.0, 0.3333, 0.2539], ["O", 0.9923, 0.2014, 0.86], ["Si", 0.5663, 0.7756, 0.9438], ["O", 0.2441, 0.9506, 0.7261], ["O", 0.9571, 0.4442, 0.7094], ["O", 0.7808, 0.6134, 0.6296], ["O", 0.1665, 0.8604, 0.7775], ["O", 0.4018, 0.8731, 0.871], ["O", 0.5621, 0.9231, 0.9388], ["O", 0.5662, 0.715, 0.8552], ["O", 0.9715, 0.115, 0.917], ["O", 0.4152, 0.2788, 0.8063], ["O", 0.4443, 0.0672, 0.9281], ["Si", 0.9981, 0.3425, 0.8551], ["Si", 0.4101, 0.9158, 0.9394], ["Sr", 0.918, 0.8517, 0.9258], ["O", 0.3039, 0.7829, 0.9216], ["O", 0.8572, 0.1652, 0.961], ["O", 0.7539, 0.1422, 0.7962], ["Si", 0.1705, 0.9904, 0.6407], ["Si", 0.5191, 0.7202, 0.8226], ["O", 0.0082, 0.7601, 0.7028], ["Si", 0.1694, 0.866, 0.6974], ["O", 0.2434, 0.2905, 0.7636], ["Si", 0.7617, 0.7054, 0.7983], ["O", 0.4295, 0.6664, 0.9618], ["O", 0.8546, 0.6551, 0.9622], ["Si", 0.2994, 0.7338, 0.8894], ["Si", 0.127, 0.3349, 0.7582], ["Si", 0.8205, 0.1851, 0.6652], ["O", 0.7559, 0.2766, 0.6818], ["Sr", 0.5705, 0.3495, 0.7617], ["O", 0.1378, 0.4667, 0.8392], ["Si", 0.3909, 0.7781, 0.6966], ["O", 0.3815, 0.5751, 0.8144], ["O", 0.9455, 0.8502, 0.875], ["O", 0.7009, 0.0414, 0.7459], ["O", 0.7445, 0.4615, 0.7215], ["O", 0.8709, 0.3301, 0.8355], ["O", 0.599, 0.1928, 0.7237], ["Si", 0.5589, 0.0359, 0.7349], ["O", 0.7407, 0.3769, 0.9594], ["O", 0.0199, 0.5049, 0.6306], ["O", 0.4997, 0.4924, 0.6263], ["O", 0.4801, 0.8441, 0.8206], ["Si", 0.592, 0.912, 0.648], ["O", 0.0582, 0.8098, 0.8293], ["O", 0.2043, 0.9921, 0.6748], ["O", 0.6602, 0.8437, 0.6288], ["O", 0.1527, 0.4547, 0.7816], ["O", 0.1432, 0.3779, 0.7253], ["Si", 0.4708, 0.2111, 0.8292], ["Si", 0.7739, 0.3353, 0.7168], ["O", 0.0167, 0.5364, 0.9641], ["Si", 0.2205, 0.4493, 0.8127], ["O", 0.1751, 0.9969, 0.9225], ["O", 0.1635, 0.4853, 0.6741], ["Si", 0.5064, 0.3406, 0.8892], ["Si", 0.4772, 0.9548, 0.8422], ["O", 0.3709, 0.2517, 0.9101], ["O", 0.7239, 0.5779, 0.7777], ["O", 0.593, 0.7249, 0.913], ["Sr", 0.4269, 0.5399, 0.6736], ["Si", 0.1546, 0.4895, 0.6392], ["O", 0.7051, 0.0234, 0.6707], ["Si", 0.6288, 0.478, 0.6387], ["O", 0.7875, 0.6858, 0.8309], ["Si", 0.8786, 0.5284, 0.9507], ["O", 0.9178, 0.8285, 0.786], ["Si", 0.9225, 0.7395, 0.8513], ["Si", 0.0573, 0.3849, 0.6986], ["O", 0.5105, 0.4913, 0.8855], ["Si", 0.9771, 0.5555, 0.8872], ["Sr", 0.1201, 0.1077, 0.8777], ["O", 0.9961, 0.0211, 0.9649], ["O", 0.0362, 0.0015, 0.6314], ["Sr", 0.9002, 0.5724, 0.6695], ["O", 0.6302, 0.2732, 0.8177], ["O", 0.1561, 0.8449, 0.6294], ["O", 0.3556, 0.8907, 0.9722], ["O", 0.4877, 0.9366, 0.7088], ["O", 0.246, 0.7782, 0.6884], ["O", 0.6416, 0.3374, 0.8976], ["O", 0.6336, 0.3385, 0.628], ["Si", 0.2938, 0.9818, 0.7582], ["O", 0.3199, 0.1304, 0.7675], ["O", 0.3158, 0.1303, 0.6301], ["Sr", 0.4996, 0.1694, 0.6664], ["O", 0.3495, 0.1779, 0.9633], ["O", 0.9133, 0.5637, 0.9175], ["O", 0.2987, 0.6235, 0.6289], ["O", 0.8387, 0.2091, 0.632], ["O", 0.1392, 0.6695, 0.8816], ["O", 0.477, 0.7868, 0.6677], ["Sr", 0.7392, 0.2052, 0.9162], ["Si", 0.3238, 0.1195, 0.9315], ["O", 0.965, 0.403, 0.8849], ["O", 0.7038, 0.8196, 0.9624], ["O", 0.4451, 0.989, 0.7606], ["O", 0.4021, 0.0394, 0.8295], ["O", 0.3805, 0.6515, 0.7133], ["O", 0.1409, 0.0567, 0.806], ["O", 0.4405, 0.2551, 0.8593], ["O", 0.1338, 0.2969, 0.9609], ["O", 0.521, 0.9926, 0.6317], ["O", 0.8972, 0.5912, 0.8635], ["Si", 0.9958, 0.1553, 0.9494], ["O", 0.6399, 0.0802, 0.848], ["Si", 0.5058, 0.6338, 0.885], ["Si", 0.7284, 0.205, 0.8247], ["Si", 0.0727, 0.8921, 0.8005], ["O", 0.961, 0.2323, 0.6841], ["O", 0.1547, 0.3505, 0.6288], ["O", 0.3519, 0.6203, 0.8881], ["Sr", 0.9349, 0.6417, 0.7478], ["Si", 0.2558, 0.2094, 0.7921], ["O", 0.208, 0.2984, 0.8148], ["Si", 0.8151, 0.1732, 0.7645], ["O", 0.6426, 0.7518, 0.8003], ["O", 0.6053, 0.4599, 0.6719], ["O", 0.9716, 0.1984, 0.7632], ["O", 0.8171, 0.3101, 0.7509]]}, "structure_after_r2scan": {"lattice_angstrom": [[9.567, 5.524, 0.0], [-9.567, 5.524, 0.0], [0.0, 0.0, 47.459]], "sites_fractional": [["Ga", 0.9973, 0.4966, 0.5903], ["Ga", 0.1617, 0.829, 0.5912], ["Ga", 0.9979, 0.9976, 0.5928], ["Ga", 0.1629, 0.328, 0.5899], ["Ga", 0.3289, 0.6603, 0.5907], ["Ga", 0.3309, 0.1636, 0.5905], ["Ga", 0.4938, 0.4976, 0.5884], ["Ga", 0.6615, 0.8304, 0.5914], ["Ga", 0.4974, 0.9969, 0.5915], ["Ga", 0.6608, 0.3289, 0.5906], ["Ga", 0.8251, 0.6606, 0.5918], ["Ga", 0.8314, 0.1705, 0.5942], ["N", 0.1637, 0.6652, 0.5776], ["N", 0.331, 0.9954, 0.5777], ["N", 0.1635, 0.1625, 0.5775], ["N", 0.3283, 0.4957, 0.5761], ["N", 0.4941, 0.8291, 0.5777], ["N", 0.4949, 0.3292, 0.5766], ["N", 0.6642, 0.6669, 0.5772], ["N", 0.8317, 0.0017, 0.5801], ["N", 0.6642, 0.1643, 0.5783], ["N", 0.8304, 0.4964, 0.578], ["N", 0.9924, 0.8276, 0.5783], ["N", 0.9951, 0.3295, 0.5773], ["Ga", 0.1666, 0.667, 0.5366], ["Ga", 0.3334, 0.9993, 0.5367], ["Ga", 0.1663, 0.1661, 0.5366], ["Ga", 0.3325, 0.4995, 0.5358], ["Ga", 0.499, 0.8328, 0.5367], ["Ga", 0.4991, 0.3323, 0.536], ["Ga", 0.6671, 0.6675, 0.5364], ["Ga", 0.8338, 0.0012, 0.5378], ["Ga", 0.6669, 0.1664, 0.537], ["Ga", 0.8332, 0.4998, 0.5367], ["Ga", 0.9987, 0.8326, 0.5371], ["Ga", 0.9988, 0.3323, 0.5366], ["N", 0.0, 0.5, 0.523], ["N", 0.1667, 0.8333, 0.523], ["N", 0.0, 0.0, 0.523], ["N", 0.1667, 0.3333, 0.523], ["N", 0.3333, 0.6667, 0.523], ["N", 0.3333, 0.1667, 0.523], ["N", 0.5, 0.5, 0.523], ["N", 0.6667, 0.8333, 0.523], ["N", 0.5, 0.0, 0.523], ["N", 0.6667, 0.3333, 0.523], ["N", 0.8333, 0.6667, 0.523], ["N", 0.8333, 0.1667, 0.523], ["Ga", 0.0, 0.5, 0.4817], ["Ga", 0.1667, 0.8333, 0.4817], ["Ga", 0.0, 0.0, 0.4817], ["Ga", 0.1667, 0.3333, 0.4817], ["Ga", 0.3333, 0.6667, 0.4817], ["Ga", 0.3333, 0.1667, 0.4817], ["Ga", 0.5, 0.5, 0.4817], ["Ga", 0.6667, 0.8333, 0.4817], ["Ga", 0.5, 0.0, 0.4817], ["Ga", 0.6667, 0.3333, 0.4817], ["Ga", 0.8333, 0.6667, 0.4817], ["Ga", 0.8333, 0.1667, 0.4817], ["N", 0.1667, 0.6667, 0.4683], ["N", 0.3333, 1.0, 0.4683], ["N", 0.1667, 0.1667, 0.4683], ["N", 0.3333, 0.5, 0.4683], ["N", 0.5, 0.8333, 0.4683], ["N", 0.5, 0.3333, 0.4683], ["N", 0.6667, 0.6667, 0.4683], ["N", 0.8333, 1.0, 0.4683], ["N", 0.6667, 0.1667, 0.4683], ["N", 0.8333, 0.5, 0.4683], ["N", 0.0, 0.8333, 0.4683], ["N", 1.0, 0.3333, 0.4683], ["Ga", 0.1667, 0.6667, 0.427], ["Ga", 0.3333, 1.0, 0.427], ["Ga", 0.1667, 0.1667, 0.427], ["Ga", 0.3333, 0.5, 0.427], ["Ga", 0.5, 0.8333, 0.427], ["Ga", 0.5, 0.3333, 0.427], ["Ga", 0.6667, 0.6667, 0.427], ["Ga", 0.8333, 1.0, 0.427], ["Ga", 0.6667, 0.1667, 0.427], ["Ga", 0.8333, 0.5, 0.427], ["Ga", 0.0, 0.8333, 0.427], ["Ga", 1.0, 0.3333, 0.427], ["N", 0.0, 0.5, 0.4135], ["N", 0.1667, 0.8333, 0.4135], ["N", 0.0, 0.0, 0.4135], ["N", 0.1667, 0.3333, 0.4135], ["N", 0.3333, 0.6667, 0.4135], ["N", 0.3333, 0.1667, 0.4135], ["N", 0.5, 0.5, 0.4135], ["N", 0.6667, 0.8333, 0.4135], ["N", 0.5, 0.0, 0.4135], ["N", 0.6667, 0.3333, 0.4135], ["N", 0.8333, 0.6667, 0.4135], ["N", 0.8333, 0.1667, 0.4135], ["Ga", 0.0, 0.5, 0.3723], ["Ga", 0.1667, 0.8333, 0.3723], ["Ga", 0.0, 0.0, 0.3723], ["Ga", 0.1667, 0.3333, 0.3723], ["Ga", 0.3333, 0.6667, 0.3723], ["Ga", 0.3333, 0.1667, 0.3723], ["Ga", 0.5, 0.5, 0.3723], ["Ga", 0.6667, 0.8333, 0.3723], ["Ga", 0.5, 0.0, 0.3723], ["Ga", 0.6667, 0.3333, 0.3723], ["Ga", 0.8333, 0.6667, 0.3723], ["Ga", 0.8333, 0.1667, 0.3723], ["N", 0.1667, 0.6667, 0.3588], ["N", 0.3333, 1.0, 0.3588], ["N", 0.1667, 0.1667, 0.3588], ["N", 0.3333, 0.5, 0.3588], ["N", 0.5, 0.8333, 0.3588], ["N", 0.5, 0.3333, 0.3588], ["N", 0.6667, 0.6667, 0.3588], ["N", 0.8333, 1.0, 0.3588], ["N", 0.6667, 0.1667, 0.3588], ["N", 0.8333, 0.5, 0.3588], ["N", 0.0, 0.8333, 0.3588], ["N", 1.0, 0.3333, 0.3588], ["H", 0.3333, 1.0, 0.3373], ["H", 0.1667, 0.1667, 0.3373], ["H", 0.3333, 0.5, 0.3373], ["H", 0.5, 0.8333, 0.3373], ["H", 0.6667, 0.6667, 0.3373], ["H", 0.6667, 0.1667, 0.3373], ["H", 0.8333, 0.5, 0.3373], ["H", 0.0, 0.8333, 0.3373], ["H", 1.0, 0.3333, 0.3373], ["Ga", 0.0078, 0.505, 0.0012], ["Ga", 0.1855, 0.8401, 0.0013], ["Ga", 0.0053, 0.0056, 0.0014], ["Ga", 0.1621, 0.3293, 0.9978], ["Ga", 0.3468, 0.6712, 0.9968], ["Ga", 0.3336, 0.1712, 0.999], ["Ga", 0.5028, 0.5033, 0.0051], ["Ga", 0.6769, 0.8395, 0.9995], ["Ga", 0.4888, 0.9943, 0.0021], ["Ga", 0.6795, 0.3417, 0.9977], ["Ga", 0.8401, 0.6691, 0.0009], ["Ga", 0.8346, 0.1679, 0.9992], ["N", 0.1811, 0.6714, 0.013], ["N", 0.3355, 0.0115, 0.0162], ["N", 0.1716, 0.172, 0.0143], ["N", 0.332, 0.498, 0.0122], ["N", 0.5075, 0.8366, 0.0132], ["N", 0.5081, 0.3375, 0.0117], ["N", 0.6718, 0.6698, 0.0136], ["N", 0.8359, 0.0029, 0.0147], ["N", 0.6631, 0.1657, 0.011], ["N", 0.8386, 0.5033, 0.015], ["N", 0.0109, 0.837, 0.0122], ["N", 0.0005, 0.3353, 0.0138], ["Ga", 0.1688, 0.667, 0.0544], ["Ga", 0.3332, 0.0018, 0.056], ["Ga", 0.1676, 0.168, 0.0546], ["Ga", 0.3306, 0.4992, 0.0543], ["Ga", 0.5009, 0.8331, 0.0544], ["Ga", 0.5012, 0.3321, 0.0543], ["Ga", 0.6685, 0.6684, 0.0552], ["Ga", 0.8333, 0.0006, 0.0549], ["Ga", 0.6667, 0.1668, 0.0537], ["Ga", 0.8338, 0.4999, 0.0551], ["Ga", 0.0021, 0.8344, 0.0543], ["Ga", 0.0001, 0.3332, 0.0544], ["N", 0.0, 0.5, 0.0682], ["N", 0.1667, 0.8333, 0.0682], ["N", 0.0, 0.0, 0.0682], ["N", 0.1667, 0.3333, 0.0682], ["N", 0.3333, 0.6667, 0.0682], ["N", 0.3333, 0.1667, 0.0682], ["N", 0.5, 0.5, 0.0682], ["N", 0.6667, 0.8333, 0.0682], ["N", 0.5, 0.0, 0.0682], ["N", 0.6667, 0.3333, 0.0682], ["N", 0.8333, 0.6667, 0.0682], ["N", 0.8333, 0.1667, 0.0682], ["Ga", 0.0, 0.5, 0.1094], ["Ga", 0.1667, 0.8333, 0.1094], ["Ga", 0.0, 0.0, 0.1094], ["Ga", 0.1667, 0.3333, 0.1094], ["Ga", 0.3333, 0.6667, 0.1094], ["Ga", 0.3333, 0.1667, 0.1094], ["Ga", 0.5, 0.5, 0.1094], ["Ga", 0.6667, 0.8333, 0.1094], ["Ga", 0.5, 0.0, 0.1094], ["Ga", 0.6667, 0.3333, 0.1094], ["Ga", 0.8333, 0.6667, 0.1094], ["Ga", 0.8333, 0.1667, 0.1094], ["N", 0.1667, 0.6667, 0.1229], ["N", 0.3333, 1.0, 0.1229], ["N", 0.1667, 0.1667, 0.1229], ["N", 0.3333, 0.5, 0.1229], ["N", 0.5, 0.8333, 0.1229], ["N", 0.5, 0.3333, 0.1229], ["N", 0.6667, 0.6667, 0.1229], ["N", 0.8333, 1.0, 0.1229], ["N", 0.6667, 0.1667, 0.1229], ["N", 0.8333, 0.5, 0.1229], ["N", 0.0, 0.8333, 0.1229], ["N", 1.0, 0.3333, 0.1229], ["Ga", 0.1667, 0.6667, 0.1642], ["Ga", 0.3333, 1.0, 0.1642], ["Ga", 0.1667, 0.1667, 0.1642], ["Ga", 0.3333, 0.5, 0.1642], ["Ga", 0.5, 0.8333, 0.1642], ["Ga", 0.5, 0.3333, 0.1642], ["Ga", 0.6667, 0.6667, 0.1642], ["Ga", 0.8333, 1.0, 0.1642], ["Ga", 0.6667, 0.1667, 0.1642], ["Ga", 0.8333, 0.5, 0.1642], ["Ga", 0.0, 0.8333, 0.1642], ["Ga", 1.0, 0.3333, 0.1642], ["N", 0.0, 0.5, 0.1777], ["N", 0.1667, 0.8333, 0.1777], ["N", 0.0, 0.0, 0.1777], ["N", 0.1667, 0.3333, 0.1777], ["N", 0.3333, 0.6667, 0.1777], ["N", 0.3333, 0.1667, 0.1777], ["N", 0.5, 0.5, 0.1777], ["N", 0.6667, 0.8333, 0.1777], ["N", 0.5, 0.0, 0.1777], ["N", 0.6667, 0.3333, 0.1777], ["N", 0.8333, 0.6667, 0.1777], ["N", 0.8333, 0.1667, 0.1777], ["Ga", 0.0, 0.5, 0.2189], ["Ga", 0.1667, 0.8333, 0.2189], ["Ga", 0.0, 0.0, 0.2189], ["Ga", 0.1667, 0.3333, 0.2189], ["Ga", 0.3333, 0.6667, 0.2189], ["Ga", 0.3333, 0.1667, 0.2189], ["Ga", 0.5, 0.5, 0.2189], ["Ga", 0.6667, 0.8333, 0.2189], ["Ga", 0.5, 0.0, 0.2189], ["Ga", 0.6667, 0.3333, 0.2189], ["Ga", 0.8333, 0.6667, 0.2189], ["Ga", 0.8333, 0.1667, 0.2189], ["N", 0.1667, 0.6667, 0.2324], ["N", 0.3333, 1.0, 0.2324], ["N", 0.1667, 0.1667, 0.2324], ["N", 0.3333, 0.5, 0.2324], ["N", 0.5, 0.8333, 0.2324], ["N", 0.5, 0.3333, 0.2324], ["N", 0.6667, 0.6667, 0.2324], ["N", 0.8333, 1.0, 0.2324], ["N", 0.6667, 0.1667, 0.2324], ["N", 0.8333, 0.5, 0.2324], ["N", 0.0, 0.8333, 0.2324], ["N", 1.0, 0.3333, 0.2324], ["H", 0.3333, 1.0, 0.2539], ["H", 0.1667, 0.1667, 0.2539], ["H", 0.3333, 0.5, 0.2539], ["H", 0.5, 0.8333, 0.2539], ["H", 0.6667, 0.6667, 0.2539], ["H", 0.6667, 0.1667, 0.2539], ["H", 0.8333, 0.5, 0.2539], ["H", 0.0, 0.8333, 0.2539], ["H", 1.0, 0.3333, 0.2539], ["O", 0.9488, 0.1915, 0.8589], ["Si", 0.5479, 0.7728, 0.9428], ["O", 0.221, 0.967, 0.7274], ["O", 0.9481, 0.4511, 0.7039], ["O", 0.7834, 0.6137, 0.6303], ["O", 0.1333, 0.8566, 0.777], ["O", 0.3815, 0.8722, 0.8713], ["O", 0.5428, 0.9195, 0.9375], ["O", 0.5306, 0.708, 0.8542], ["O", 0.9591, 0.1162, 0.9167], ["O", 0.3909, 0.2835, 0.8103], ["O", 0.4262, 0.0638, 0.9266], ["Si", 0.9593, 0.3349, 0.8537], ["Si", 0.3915, 0.9133, 0.9385], ["Sr", 0.901, 0.8482, 0.9255], ["O", 0.2799, 0.7804, 0.9213], ["O", 0.8461, 0.1644, 0.9609], ["O", 0.7529, 0.1405, 0.7932], ["Si", 0.1674, 0.9924, 0.6405], ["Si", 0.4802, 0.7122, 0.8219], ["O", 0.9909, 0.7824, 0.7006], ["Si", 0.155, 0.8814, 0.6987], ["O", 0.2273, 0.2825, 0.7645], ["Si", 0.7282, 0.7069, 0.7987], ["O", 0.4124, 0.6643, 0.961], ["O", 0.8423, 0.6542, 0.9624], ["Si", 0.2754, 0.7317, 0.889], ["Si", 0.1034, 0.3162, 0.7575], ["Si", 0.8086, 0.1784, 0.6657], ["O", 0.7344, 0.2557, 0.6839], ["Sr", 0.5445, 0.3522, 0.7615], ["O", 0.1, 0.4564, 0.8378], ["Si", 0.3732, 0.7897, 0.6966], ["O", 0.3464, 0.5652, 0.8129], ["O", 0.9141, 0.8482, 0.8743], ["O", 0.6719, 0.0234, 0.7446], ["O", 0.7372, 0.4581, 0.7247], ["O", 0.8311, 0.3237, 0.8345], ["O", 0.5836, 0.1969, 0.728], ["Si", 0.5358, 0.0349, 0.7352], ["O", 0.7391, 0.3772, 0.96], ["O", 0.0255, 0.5012, 0.6294], ["O", 0.5044, 0.4961, 0.6267], ["O", 0.4318, 0.8294, 0.8197], ["Si", 0.5791, 0.9122, 0.6477], ["O", 0.0248, 0.8008, 0.829], ["O", 0.2045, 0.0035, 0.6745], ["O", 0.6339, 0.8273, 0.6294], ["O", 0.1153, 0.4305, 0.7809], ["O", 0.1256, 0.3734, 0.7254], ["Si", 0.4593, 0.2104, 0.8283], ["Si", 0.7705, 0.3376, 0.7164], ["O", 0.0121, 0.5441, 0.9642], ["Si", 0.1858, 0.4374, 0.8121], ["O", 0.1559, 0.9915, 0.9213], ["O", 0.164, 0.4804, 0.6737], ["Si", 0.4981, 0.3467, 0.8899], ["Si", 0.4463, 0.9484, 0.8413], ["O", 0.3482, 0.2392, 0.9057], ["O", 0.6889, 0.5845, 0.7766], ["O", 0.5685, 0.7203, 0.9119], ["Sr", 0.4403, 0.5692, 0.6727], ["Si", 0.1559, 0.4799, 0.6388], ["O", 0.7002, 0.0133, 0.67], ["Si", 0.631, 0.4793, 0.6402], ["O", 0.7541, 0.6794, 0.8309], ["Si", 0.8717, 0.5315, 0.951], ["O", 0.8865, 0.8312, 0.7869], ["Si", 0.89, 0.735, 0.8512], ["Si", 0.048, 0.3847, 0.6977], ["O", 0.4817, 0.4857, 0.8844], ["Si", 0.9553, 0.5563, 0.8865], ["Sr", 0.0865, 0.105, 0.8758], ["O", 0.9843, 0.0199, 0.9644], ["O", 0.0319, 0.0002, 0.6309], ["Sr", 0.9503, 0.6128, 0.6646], ["O", 0.5983, 0.2467, 0.8095], ["O", 0.1485, 0.8418, 0.6302], ["O", 0.3443, 0.8928, 0.9717], ["O", 0.4662, 0.9543, 0.7063], ["O", 0.2195, 0.779, 0.691], ["O", 0.6293, 0.3599, 0.9053], ["O", 0.6324, 0.3394, 0.6287], ["Si", 0.2713, 0.9781, 0.7597], ["O", 0.3111, 0.1264, 0.7722], ["O", 0.3124, 0.1269, 0.629], ["Sr", 0.4904, 0.1763, 0.6677], ["O", 0.3335, 0.1783, 0.9613], ["O", 0.9065, 0.57, 0.9179], ["O", 0.3007, 0.6135, 0.6285], ["O", 0.8289, 0.2071, 0.6324], ["O", 0.1167, 0.6687, 0.8797], ["O", 0.45, 0.7977, 0.6665], ["Sr", 0.721, 0.2117, 0.9175], ["Si", 0.3053, 0.116, 0.9295], ["O", 0.9348, 0.4006, 0.8836], ["O", 0.6877, 0.8183, 0.9611], ["O", 0.4135, 0.968, 0.7595], ["O", 0.3722, 0.0377, 0.831], ["O", 0.3767, 0.67, 0.7132], ["O", 0.1158, 0.0516, 0.807], ["O", 0.4853, 0.2738, 0.8591], ["O", 0.1231, 0.2962, 0.9606], ["O", 0.5213, 0.0016, 0.6306], ["O", 0.868, 0.5893, 0.8642], ["Si", 0.9845, 0.155, 0.9491], ["O", 0.613, 0.0672, 0.8432], ["Si", 0.4771, 0.6282, 0.8843], ["Si", 0.7041, 0.1918, 0.8203], ["Si", 0.0421, 0.8877, 0.8008], ["O", 0.9526, 0.2308, 0.6835], ["O", 0.1505, 0.3395, 0.6282], ["O", 0.3234, 0.6146, 0.8881], ["Sr", 0.8944, 0.6727, 0.745], ["Si", 0.2357, 0.2053, 0.7942], ["O", 0.1776, 0.2891, 0.8158], ["Si", 0.8028, 0.1529, 0.7608], ["O", 0.6104, 0.7545, 0.8007], ["O", 0.5965, 0.4578, 0.673], ["O", 0.9557, 0.1663, 0.7602], ["O", 0.8305, 0.2932, 0.7446]]}, "definitions": "The barrier for holes is the channel's valence edge less the insulator's, and that for electrons is the insulator's conduction edge less the channel's. By our own rule, the glass's valence edge passes over one filled level for every 20 anions, which in oxides usually puts it 0.2 to 0.7 eV under the highest, and with nitrogen can put it further. Its conduction edge passes over up to as many empty levels that are spread over fewer than ten atoms.", "run_times": ["r²SCAN and HSE06 on the channel's crystal (4 atoms): 11 s on 16 vCPUs (Intel Xeon).", "melt, quench and vibrations of the glass with PET-MAD, 6 runs (112 atoms): 2,653 to 2,902 s each on 4 vCPUs (AMD EPYC).", "r²SCAN relaxation of the glass in the DFT code, 6 runs (112 atoms): 242 to 534 s each on 16 vCPUs (AMD EPYC, Intel Xeon).", "levels of the glass in the DFT code, once with HSE06 and twice with dielectric-dependent PBE0, 6 runs (112 atoms): 227 to 497 s each on 16 vCPUs (AMD EPYC, Intel Xeon).", "melt and quench of the insulator on the channel with PET-MAD, 10 runs (289 atoms): 871 to 1,677 s each on 16 vCPUs (AMD EPYC, Intel Xeon).", "r²SCAN relaxation of the stack in the DFT code, 10 runs (379 atoms): 331 to 816 s each on 16 vCPUs (AMD EPYC, Intel Xeon)."]}